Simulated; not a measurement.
{"subject": "Diffusion of one Fe adatom on Ta(110)", "series": ["Adatoms on Ta(110), in which the adatom changes", "Fe adatoms on metals' bcc (110) faces, in which the substrate's metal changes"], "substrate": "The cell has Ta₆₄ and one adatom, in 11.41 × 11.41 Å at 109°, and is 22.5 Å high. It was cut from the bcc crystal (a = 3.294 Å in r²SCAN+rVV10), with close-packed rows along x, and its lowest 32 atoms are held. The clean slab was relaxed in each semilocal method, also from one random shake, which found nothing lower by over 0.02 eV. No other reconstruction was tried, whatever the real face does.", "method": {"r²SCAN+rVV10": "Plane-wave PAW in the DFT code, with a cutoff of 510 eV (the middle of a smooth one), 3 × 3 k-points centred on Γ, Gaussian smearing of 0.15 eV extrapolated to zero, and a dipole correction. Spin is collinear, with a free moment. Each site and saddle is converged to 0.03 eV/Å on DFT's own forces, and each saddle's DFT curvature along its path is negative or nearly zero, unless a doubt says otherwise. Forces had an SCF tolerance of 1e-6 eV an atom, which is looser than the default. Each energy had the default, and the program's search for lower electronic states.", "PBEsol": "Converged in the same way at its own lattice constant (-0.4%), with a cutoff of 420 eV. Its points began at r²SCAN+rVV10's, and it had no search of its own for other sites or paths.", "RPBE": "Converged in the same way at its own lattice constant (+1.4%), with a cutoff of 420 eV. Its points began at r²SCAN+rVV10's, and it had no search of its own for other sites or paths.", "search": "The learned potential PET-OMat-S v1.0.0, corrected to this case's 12 r²SCAN+rVV10 points, proposed the structures. From 6 unlike places it found 1 site and traced 2 paths between sites, and 1 exchange with one surface atom, of which DFT followed the lowest if it came within about 0.6 eV of the hops. Every energy here is DFT's, but which sites a saddle joins, and the stability of each point in other directions, rest on that corrected potential. An exchange that DFT didn't follow can still end far below the adatom's lowest site.", "left_out": "The energies have no zero-point or thermal part, and no spin–orbit coupling. The cell is neutral, and the surface has no defects but those named."}, "known_errors": ["Against 87 measured barriers on flat faces, mostly of metals, r²SCAN+rVV10's median error is 26% (0.08 eV), more often too high than too low, which misses our mark of 20%. Between cases that share an adatom or a substrate and differ by over 0.1 eV, it has the right order in 169 of 186 pairs, with a mean error of 47% of the mean difference. The measurements have errors too, and those of different laboratories sometimes differ severalfold. On the 67 that all three have, the median errors are 25% in r²SCAN+rVV10, 26% in PBEsol and 19% in RPBE.", "Against 26 measured adsorption energies of metal atoms, nearly all on metals, r²SCAN+rVV10's median error is 26% (0.53 eV; always guessing the measured median gives 15%), and it binds too strongly in 21. That misses our mark of 10%.", "A harder search from other starts, begun on another potential, was made for 24 random cases of this sort. It changed none of 31 barriers by over 0.03 eV, and 2 more had a value in only one of the searches. Rearranged structures are only met by chance, and it met one over 0.1 eV below the usual search's lowest in 1 of those cases. In one its lowest site was 1.6 eV (20%) higher.", "In 15 random cases on flat metals, two more layers with a finer k-mesh and more vacuum changed barriers by a mean of 0.01 eV (2% of their mean size) and at most 0.03 eV, and adsorption energies by a mean of 0.04 eV (1% or less of their mean size) and at most 0.14 eV. In 1 case the larger cell gave no barrier. In one more the two cells' lowest sites were unlike structures, 2.8 eV apart.", "In 11 random cases on flat metals, a wider cell changed barriers by a mean of 0.01 eV (3% of their mean size) and at most 0.07 eV, and adsorption energies by a mean of 0.04 eV (1% of their mean size) and at most 0.11 eV. In one more the two cells' lowest sites were unlike structures, 1.1 eV apart."], "meanings": "An adsorption energy is from the clean slab and the free atom, and is negative where the atom binds. A barrier for hopping is the highest saddle on the lowest route that was found from the adatom's lowest site to a copy of it, less that site's energy. A structure counts as rearranged, and not as a site, if an atom of the slab has left its place, or if the adatom lies over 2 Å below where it would touch the slab from above (by covalent radii).", "energies_eV": {"barrier for hopping, in the easiest direction": {"r²SCAN+rVV10": 0.419, "PBEsol": 0.551, "RPBE": 0.463}, "adsorption energy": {"r²SCAN+rVV10": -4.385, "PBEsol": -5.123, "RPBE": -4.001}}, "agreement_between_methods": ["The barrier for hopping spans 0.132 eV among these 3 methods, or 28% of their mean size.", "The adsorption energy spans 1.122 eV among these 3 methods, or 25% of their mean size.", "They agree on the sign of each energy that more than one of them gives."], "rates_per_second": {"about": "At 25, 100, 250 and 400 °C, for crossing one copy of that saddle from the site that its barrier counts from, by transition-state theory with no tunnelling or recrossing. Every method takes r²SCAN+rVV10's prefactors, which treat the adatom alone, on a held slab, as a quantum harmonic oscillator. The prefactors haven't been checked against measurements, and an error of 0.1 eV in a barrier changes a rate 49-fold at 25 °C and 5.6-fold at 400 °C.", "hopping, in the easiest direction": {"prefactor": "2.4e12, 2.4e12, 2.4e12, 2.4e12 (from vibrations of 2.0, 4.6 and 5.7 THz at the site, and 3.9 and 5.7 THz across the saddle)", "r²SCAN+rVV10": "2.0e5, 5.2e6, 2.2e8, 1.7e9", "PBEsol": "1.2e3, 8.6e4, 1.2e7, 1.8e8", "RPBE": "3.6e4, 1.3e6, 8.2e7, 8.1e8", "fastest_over_slowest": "1.7e2, 61, 19, 9.7"}}, "routes_in_r²SCAN+rVV10": {"barrier for hopping, in the easiest direction": "Routes of this height span the whole plane. On the corrected potential one of them has 1 move, of 2.9 Å, and advances by (-2.9, 0.0) Å."}, "sites_and_saddles_in_r²SCAN+rVV10": {"lowest site": {"place": "a long bridge (the lattice's own site)", "nearest_neighbours_A": "2 Ta at 2.47, 2 Ta at 2.83", "height_over_the_clean_slab's_outermost_atom_A": 1.75, "most_displaced_atom_of_the_slab": "Ta, by 0.09 Å", "adatom's_Bader_charge_e": -0.4, "adatom's_Hirshfeld_moment_muB": 2.66, "cell's_moment_muB": 1.28, "change_in_the_work_function_eV": -0.27, "atoms_around_the_adatom_A": "Fe 0.00 0.00 0.00; Ta 1.00 1.41 -1.77; Ta -1.00 -1.41 -1.77; Ta -1.86 1.32 -1.67; Ta 1.87 -1.32 -1.67; Ta 0.00 0.00 -4.00"}, "saddle of the hop": {"energy_over_the_lowest_site_eV": 0.419, "place": "a short bridge", "nearest_neighbours_A": "2 Ta at 2.46", "height_over_the_clean_slab's_outermost_atom_A": 1.9, "most_displaced_atom_of_the_slab": "Ta, by 0.13 Å", "adatom's_Bader_charge_e": -0.27, "adatom's_Hirshfeld_moment_muB": 2.93, "cell's_moment_muB": 1.88, "change_in_the_work_function_eV": -0.33, "adatom's_rough_share_of_the_motion_along_the_path": 0.97, "atoms_around_the_adatom_A": "Fe 0.00 0.00 0.00; Ta -0.49 1.42 -1.95; Ta 0.49 -1.42 -1.95; Ta 2.32 1.29 -1.81; Ta -2.32 -1.29 -1.81; Ta -3.36 1.35 -1.88; Ta 3.36 -1.35 -1.88"}}, "clean_surface": {"work_function_eV": {"r²SCAN+rVV10": 4.99, "PBEsol": 4.88, "RPBE": 4.65}, "top_layer's_d_band_centre_from_the_Fermi_level_eV": {"r²SCAN+rVV10": {"Ta": 1.23}}}, "free_atom": {"moment_muB": {"r²SCAN+rVV10": 4.0, "PBEsol": 4.0, "RPBE": 4.0}}, "notes_on_the_results": {"doubts": ["The methods give the adatom unlike spins at its lowest site, with 2.7 μB in r²SCAN+rVV10, 1.4 μB in PBEsol and 2.1 μB in RPBE."]}, "run_times": ["r²SCAN+rVV10 relaxation of a bulk metal in the DFT code (1 atoms): 12 s on 8 vCPUs (AMD EPYC).", "r²SCAN+rVV10 relaxation of a clean slab (64 atoms): 846 s on 16 vCPUs (AMD EPYC).", "search for sites and paths on the learned potential PET-OMat-S v1.0.0 (65 atoms): 106 s on 8 vCPUs (AMD EPYC).", "r²SCAN+rVV10 single points that steer the search in the DFT code, 3 runs (65 atoms): 564 to 1,401 s each on 16 vCPUs (Intel Xeon, Intel Xeon 6975P-C).", "search for sites and paths on the learned potential PET-OMat-S v1.0.0, corrected to the DFT points so far, 3 runs (65 atoms): 96 to 234 s each on 8 vCPUs (AMD EPYC, Intel Xeon).", "r²SCAN+rVV10 points that settle a minimum, and its search for lower states, in the DFT code (65 atoms): 2,311 s on 16 vCPUs (AMD EPYC).", "convergence of a site or saddle in the DFT code, with no result as it ran out of memory: 1,854 s on 16 vCPUs (AMD EPYC).", "r²SCAN+rVV10 points that settle a saddle, and its search for lower states, in the DFT code (65 atoms): 1,864 s on 32 vCPUs (AMD EPYC).", "r²SCAN+rVV10 single point of a clean slab, with the search for lower states, in the DFT code (64 atoms): 969 s on 16 vCPUs (AMD EPYC).", "r²SCAN+rVV10 states of a free atom in the DFT code (1 atoms): 74 s on 8 vCPUs (AMD EPYC).", "r²SCAN+rVV10 single points for the adatom's vibrations in the DFT code, 2 runs (65 atoms): 2,129 to 2,871 s each on 16 vCPUs (Intel Xeon).", "PBEsol relaxation of a bulk metal in the DFT code (1 atoms): 8 s on 8 vCPUs (AMD EPYC).", "PBEsol relaxation of a clean slab, 2 runs (64 atoms): 30 to 420 s each on 16 vCPUs (AMD EPYC).", "PBEsol single point of a clean slab, with the search for lower states, in the DFT code (64 atoms): 391 s on 16 vCPUs (AMD EPYC).", "PBEsol states of a free atom in the DFT code (1 atoms): 20 s on 8 vCPUs (AMD EPYC).", "PBEsol points that settle a minimum, and its search for lower states, in the DFT code (65 atoms): 1,256 s on 16 vCPUs (Intel Xeon).", "PBEsol points that settle a saddle, and its search for lower states, in the DFT code (65 atoms): 1,368 s on 16 vCPUs (Intel Xeon).", "RPBE relaxation of a bulk metal in the DFT code (1 atoms): 9 s on 8 vCPUs (AMD EPYC).", "RPBE relaxation of a clean slab, 2 runs (64 atoms): 38 to 529 s each on 16 vCPUs (AMD EPYC).", "RPBE single point of a clean slab, with the search for lower states, in the DFT code (64 atoms): 413 s on 16 vCPUs (AMD EPYC).", "RPBE states of a free atom in the DFT code (1 atoms): 76 s on 8 vCPUs (AMD EPYC).", "RPBE points that settle a minimum, and its search for lower states, in the DFT code (65 atoms): 1,181 s on 16 vCPUs (Intel Xeon).", "RPBE points that settle a saddle, and its search for lower states, in the DFT code (65 atoms): 1,154 s on 16 vCPUs (Intel Xeon)."]}